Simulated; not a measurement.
{"material": "amorphous Hf₃₇Al₂₈Y₂₆La₉ oxide", "family": "amorphous high-κ oxides", "design": {"base": "Hf", "second": "Y", "second_percent": 26, "third": "Al", "third_percent": 28, "fourth": "La", "fourth_percent": 9, "nitrogen": 0}, "nominal_atomic_percent": {"Al": 10.43, "Hf": 13.78, "La": 3.35, "O": 62.76, "Y": 9.68}, "method": "The learned potential PET-MAD-S 1.6 cooled 6 melts of about 101 atoms (starting temperature 4400 to 4500 K) at 96 to 99 K/ps, with its pressure corrected to DFT's, to 45% of their starting temperature, and then to 300 K in a few ps. r²SCAN+rVV10 then relaxed each glass's atoms and volume at 0 K. Springs kept the hot anions from pairing. So fast a quench leaves more disorder than a real glass has, and the composition may really crystallise or unmix. VASP then calculated the cells in r²SCAN+rVV10 at one k-point, without spin. A cell counts as relaxed if no force is over 0.15 eV/Å. A learned potential proposes how the ions follow a strain or a field, and directions in which it slides are pinned. That can leave one cell's modulus a fifth too high. The moduli are Voigt's averages, an upper bound. Neighbours are counted within 1.32 times the cation's usual distance to its three nearest anions, and their means are over the cations. The mean bond length averages each kind of bond's median. The formation energy is from the elements' crystals and molecules, whose runs had their own cutoff and k-meshes, with no correction. The electrons' responses are plain r²SCAN's. The spectrum is of independent electrons on a finer mesh, with the empty bands raised by HSE06's shift. Tauc's line is fitted where α is 30,000 to 200,000 per cm, and no gap is given where it ends well below the cells' lowest transitions. The index is at 633 nm, from ε∞ in a finite field, with that spectrum's dispersion.", "check_against_measurements": {"summary": "Against measurements on dense films and bulk glasses of oxides and oxynitrides, this method's mean error, and its root-mean-square error in a change, were: density 1% low and 5% (45 cases); Young's modulus 18% low and 21% (29 cases); index 1% high and 3% (34 cases); dielectric constant κ 3% low and 37% (76 cases); Tauc gap 13% low and 23% (31 cases, and 1 with no value). Over amorphous materials of all sorts, they were 1% high and 2% for 50 bond lengths, and 1% high and 13% for 53 coordination numbers. No formation energy or thermal conductivity was compared.", "properties": {"density": {"bar": "met", "least_change_taken_as_resolved": "12%"}, "Young's modulus": {"bar": "missed, with an error in a change of 21% (23% among films), against a bar of 11% and 64% for predicting no change", "least_change_taken_as_resolved": "26%"}, "refractive index": {"bar": "missed, with an error in a change of 4.1% among films, against a bar of 3.5% and 19% for predicting no change", "least_change_taken_as_resolved": "7%"}, "dielectric constant κ": {"bar": "missed, with an error in a change of 37% (45% among films), against a bar of 15% and 90% for predicting no change", "least_change_taken_as_resolved": "57%"}, "Tauc gap": {"bar": "missed, with an error in a change of 23%, against a bar of 9% and 39% for predicting no change", "least_change_taken_as_resolved": "26%"}, "mean bond length": {"bar": "missed, with an error in a change of 2.7% among films, against a bar of 2% and 22% for predicting no change", "least_change_taken_as_resolved": "4%"}, "mean coordination number": {"bar": "missed, with an error in a change of 13% (15% among films), against a bar of 10% and 69% for predicting no change", "least_change_taken_as_resolved": "17%"}}}, "density_g_per_cm3": {"mean": 6.51, "standard_error": 0.076, "cells": 6}, "youngs_modulus_gpa": {"mean": 124.974, "standard_error": 5.622, "cells": 6}, "refractive_index": {"mean": 1.958, "standard_error": 0.014, "cells": 4}, "static_dielectric_constant": {"mean": 17.328, "standard_error": 1.32, "cells": 4}, "tauc_gap_ev": {"mean": 5.633, "standard_error": 0.037, "cells": 4}, "mean_coordination": {"mean": 5.836, "standard_error": 0.061, "cells": 6}, "mean_bond_length_angstrom": {"mean": 2.136, "standard_error": 0.006, "cells": 6}, "formation_energy_ev_per_atom": {"mean": -3.647, "standard_error": 0.006, "cells": 6}, "reuss_lower_bound_on_youngs_modulus_gpa": 115.682, "neighbours": {"Al": {"O": {"number": 4.397, "median_distance_angstrom": 1.787}}, "Hf": {"O": {"number": 6.036, "median_distance_angstrom": 2.091}}, "La": {"O": {"number": 7.45, "median_distance_angstrom": 2.496}}, "O": {"Al": {"number": 0.731, "median_distance_angstrom": 1.787}, "Hf": {"number": 1.322, "median_distance_angstrom": 2.091}, "La": {"number": 0.393, "median_distance_angstrom": 2.496}, "Y": {"number": 1.018, "median_distance_angstrom": 2.305}}, "Y": {"O": {"number": 6.542, "median_distance_angstrom": 2.305}}}, "spectrum": {"note": "Near and below the gap it includes the defect states that so fast a quench leaves.", "photon_energy_ev": [4.6, 5.1, 5.6, 6.1, 6.6, 7.1, 7.6, 8.1, 8.6], "epsilon_2": [0.0, 0.004, 0.024, 0.267, 0.962, 2.118, 3.253, 4.067, 4.475]}, "notes_on_the_results": {"remarks": ["HSE06's highest filled and lowest empty levels at Γ, which may be a defect's, lie 5.56, 5.50, 5.31, 4.86 eV apart in the cells. It puts the six levels on each side of the gap 1.13 eV further apart, on average, than r²SCAN does.", "Tauc's line is fitted to the cells' mean r²SCAN spectrum of independent electrons, raised by that much, where α is 30,000 to 200,000 cm⁻¹. α first reaches 10,000 cm⁻¹ at 5.80 eV and 100,000 cm⁻¹ at 6.50 eV.", "The cells' own indices are 1.958, 1.987, 1.921, 1.964, and those cells' mean density is 6.549 g/cm³."]}, "run_times": ["melt and quench on the learned potential PET-MAD-S 1.6 (with VASP's single points, to correct its pressure), 6 runs (97 to 102 atoms): 7,009 to 11,904 s each on 4 vCPUs (AMD EPYC).", "r²SCAN+rVV10 relaxation in VASP, 6 runs (97 to 102 atoms): 347 to 1,379 s each on 16 vCPUs (AMD EPYC).", "r²SCAN response to a field in VASP, 4 runs (97 to 102 atoms): 1,007 to 2,580 s each on 16 vCPUs (AMD EPYC, Intel Xeon).", "r²SCAN+rVV10 force constants in VASP, 4 runs (97 to 102 atoms): 493 to 1,119 s each on 16 vCPUs (AMD EPYC, Intel Xeon).", "r²SCAN+rVV10 elastic constants in VASP, 6 runs (97 to 102 atoms): 893 to 2,672 s each on 16 vCPUs (AMD EPYC, Intel Xeon).", "HSE06 levels in VASP, 4 runs (97 to 102 atoms): 286 to 449 s each on 16 vCPUs (AMD EPYC).", "r²SCAN optical spectrum in VASP, 4 runs (97 to 102 atoms): 774 to 1,197 s each on 16 vCPUs (AMD EPYC, Intel Xeon)."]}